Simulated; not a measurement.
{"formula": "BaGa2Si2O8", "space_group": "C2/c", "property": "the electronic and static permittivities, Born charges and optical vibrations at Γ", "method": {"name": "the dielectric response, starting from the crystal as relaxed in HSEsol", "program": "our DFT code", "run_in": "HSEsol", "as_run": ["Our DFT code calculated the response to a field and the vibrations at Γ by perturbation theory in HSEsol, for the relaxed crystal. The force constants come from a coarser k-mesh than usual, and are corrected by the change that r²SCAN shows between the two."], "by_quantity": ["birefringence: HSEsol, of the electrons alone, at long wavelengths; in size", "refractive index: HSEsol, of the electrons alone, at long wavelengths"], "in_general": "Perturbation theory gives the electronic permittivity and, except in most magnets, the Born charges. Where it can't take the ground state's functional, another stands in. Harmonic vibrations give the ions' part. Against measurements, r²SCAN's electronic permittivity was typically 5% off (HSE06's 2%), at worst 31% high or 66% low, and the top frequency 3%. Across 120 crystals, r²SCAN's static permittivity was typically 4% off below 20, and 21% above. Our DFT code gives the electrons' response and force constants. A repeat uses VASP. Our own scripts take slopes where runs give only forces or Berry phases, impose symmetry and sum rules, find the modes, and apply Gonze and Lee's formulas."}, "notes": ["Our DFT code calculated the response to a field and the vibrations at Γ by perturbation theory in HSEsol, for the relaxed crystal. The force constants come from a coarser k-mesh than usual, and are corrected by the change that r²SCAN shows between the two."], "structure": {"cell": {"a": 13.415, "b": 13.181, "c": 8.687, "beta": 100.79}, "sites": [["Ba", "8f", 0.186, 0.2507, 0.2134], ["Ga", "8f", 0.0766, 0.1247, 0.533], ["Ga", "8f", 0.1303, 0.4331, 0.8861], ["Si", "8f", 0.0769, 0.362, 0.5194], ["Si", "8f", 0.1441, 0.0719, 0.9044], ["O", "8f", 0.0446, 0.3678, 0.9926], ["O", "8f", 0.06, 0.1194, 0.996], ["O", "8f", 0.1073, 0.2498, 0.4655], ["O", "8f", 0.1166, 0.4319, 0.3899], ["O", "8f", 0.1345, 0.0495, 0.399], ["O", "8f", 0.1374, 0.3818, 0.6955], ["O", "8f", 0.143, 0.1197, 0.7333], ["O", "8f", 0.2498, 0.1173, 0.0044]], "relaxed_in": "HSEsol", "starting_structure": "a measured one from the Crystallography Open Database"}, "values": {"electronic_permittivity": 2.63, "static_permittivity": 7.9, "refractive_index": 1.622, "birefringence": 0.017, "lowest_optical_vibration_at_Γ_in_cm⁻¹": 44, "highest_vibration_at_Γ_without_the_longitudinal_shift_in_cm⁻¹": 1101, "highest_vibration_at_Γ_with_the_longitudinal_shift_in_cm⁻¹": 1121}, "notes_on_the_results": {"notes": ["Electronic permittivity ε∞, with the ions held: 2.63 along b, and from 2.60 to 2.66 in the plane of a and c, with a mean of 2.63. Well below the gap and above the vibrations, the mean gives a refractive index of 1.622, and the birefringence is 0.017.", "Born charges in e, as means over directions, with their range over an element's sites: Ba +2.68, Ga +2.77 to +2.78, Si +3.10 to +3.15, O −1.90 to −1.71.", "Static permittivity, with the ions free and the cell held: 7.64 along b, and from 6.18 to 9.75 in the plane of a and c, with a mean of 7.86. Of the 5.23 that the ions add to the mean, 1.15 comes from the vibration at 65 cm⁻¹ (kinetic energy 57% Ba, 24% O and 13% Ga) and 0.49 from that at 100 cm⁻¹ (51% Ba, 32% O and 13% Ga). The lowest vibration that adds 0.1 or more is at 44 cm⁻¹ (57% Ba, 22% O and 15% Ga), and adds 0.20. The polar vibrations' mean frequency, weighted by what each adds and taken over inverse squares, is 97 cm⁻¹.", "Optical vibrations at Γ, without the longitudinal shift, run from 44 to 1101 cm⁻¹, and number 153. The lowest one's kinetic energy is 57% Ba, 22% O and 15% Ga, and the highest one's 68% O and 32% Si. With the field that a long polar wave brings, the highest frequency in any direction is 1121 cm⁻¹."]}, "run_times": {"this_calculation": ["Our DFT code, HSEsol DFPT Γ-point phonons with their ground state (52 atoms, 9 k-points): 2.2 h on 32 vCPUs (AMD EPYC).", "Our DFT code, r²SCAN DFPT Γ-point phonons with their ground state, 2 runs (52 atoms): 2.9 min (9 k-points) and 3.8 min (18 k-points) on 16 vCPUs (Intel Xeon).", "Our DFT code, HSEsol single point (52 atoms, 4 k-points): 3.2 min on 16 vCPUs (Intel Xeon).", "Our DFT code, HSEsol DFPT permittivity and Born charges with their ground state (52 atoms, 4 k-points): 9.5 min on 32 vCPUs (AMD EPYC).", "Together these used 79 vCPU-hours."]}}